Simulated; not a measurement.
{"formula": "K3SbTe4", "space_group": "I-43m", "property": "effective masses", "method": {"name": "r²SCAN+rVV10 without spin–orbit coupling or phonons, as the bare bands' conductivity masses, averaged over each edge's carriers at 300 K", "program": "The DFT code and BoltzTraP2 26.3.1"}, "notes": ["The distance to the next band is the least at one k-point, among the states within 0.1 eV of the edge.", "Spin–orbit coupling on its heavy atoms can change the masses markedly.", "Spin–orbit coupling splits a degenerate valence top, and in our tests on nine cubic crystals made the holes' density-of-states mass 1.8 times lighter.", "The remaining notes are on the crystal's structure and ground state.", "Without spin–orbit coupling, a narrow gap in r²SCAN+rVV10 of a compound of Sb, Te, Hg or Tl can be too wide as well as too narrow."], "caution": "Some of these results are doubtful; see the notes after them.", "values": {"electron_mass_mₑ": 0.43, "electron_density_of_states_mass_mₑ": 0.42, "effective_density_of_conduction_states_at_300_K_per_cm3": 6.7e+18, "conduction_bottom_at": "H", "distance_to_the_next_conduction_band_eV": 2.3, "hole_mass_mₑ": 1.2, "hole_density_of_states_mass_mₑ": 2.4, "effective_density_of_valence_states_at_300_K_per_cm3": 9.3e+19, "valence_top_at": "H", "distance_to_the_next_valence_band_eV": 0.0}, "structure": {"cell": {"a": 8.438}, "sites": [["K", "6b", 0, 0.5, 0.5], ["Sb", "2a", 0, 0, 0], ["Te", "8c", 0.188, 0.188, 0.188]], "relaxed_in": "r²SCAN+rVV10", "starting_structure": "a calculated one from the Alexandria database"}, "ground_state": {"method": "r²SCAN+rVV10", "program": "dft", "energy_above_hull_meV_per_atom": 20, "magnetic_order": "none"}, "notes_on_the_results": {"notes": ["Three bands meet at the valence top, to within 5 meV.", "The gap of these bands, 0.55 eV, is well under HSE06's with spin–orbit coupling, 0.97, so their edges may be other states than the real ones, or have other shapes."], "on_the_method": {"known_error": "These bands' gap is far from HSE06's, which our tests don't cover, and a light band's mass can then be off by a factor of two or more."}}, "run_times": {"this_property": ["r²SCAN+rVV10 single point with band energies, 3 runs (8 atoms, 5×5×5 k-mesh): from 13 s (bands at 8 k-points) to 26 s (bands at 43 k-points) on 4 vCPUs (Intel Xeon), summing to 54 s.", "r²SCAN+rVV10 single point with band energies, 3 runs (8 atoms, 5×5×5 k-mesh): from 13 s (bands at 75 k-points) to 33 s (bands at 320 k-points) on 16 vCPUs (Intel Xeon), summing to 75 s.", "BoltzTraP2, band interpolation and Boltzmann transport (8 atoms, 4 bands, 118 irreducible k-points): 4 s on 4 vCPUs (AMD EPYC).", "Together these used 24 vCPU-minutes."]}}